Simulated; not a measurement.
{"formula": "PbBi2Te4", "space_group": "R-3m", "property": "lattice thermal conductivity", "of": {"temperature_K": 600}, "method": {"name": "the phonons' Boltzmann equation with three-phonon, four-phonon and isotope scattering, and wave-like tunnelling between branches, on forces from r²SCAN+rVV10", "program": "The DFT code, phono3py 4.13 and FourPhonon 1.3, with our own scripts for the force constants", "known_error": "In our tests near 300 K, some in PBEsol, crystals that were too anharmonic for this method or had imaginary modes came out at 0.3 to 4 times the measured value."}, "notes": ["The crystal is taken as perfectly ordered, and any mixing of its elements on one kind of site, as in a solid solution, would usually lower the conductivity, and greatly if their masses differ widely.", "An element's sites are numbered in the order in which the structure lists them.", "Wavevectors q are in the reciprocal axes of the conventional cell.", "The vibrations are calculated without spin–orbit coupling, which can shift them with such heavy atoms.", "The remaining notes are on the crystal's structure and ground state.", "The ground state's two gaps alone don't show whether spin–orbit coupling has inverted the bands.", "Without spin–orbit coupling, the gap in r²SCAN+rVV10 of a compound of Pb, Bi or Po can be far wider than the real one, as it is in PbTe and Bi₂Te₃.", "With spin–orbit coupling a gap in r²SCAN+rVV10 is usually too narrow, unless the bands are inverted, so it needn't be nearer the real one than the gap without."], "caution": "Some of these results are doubtful; see the notes after them.", "values": {"conductivity_W_per_m_K": null}, "structure": {"cell": {"a": 4.445, "c": 42.489}, "sites": [["Pb", "3a", 0, 0, 0], ["Bi", "6c", 0, 0, 0.4267], ["Te", "6c", 0, 0, 0.1329], ["Te", "6c", 0, 0, 0.2876]], "relaxed_in": "r²SCAN+rVV10", "starting_structure": "a calculated one from the Materials Project"}, "ground_state": {"method": "r²SCAN+rVV10", "program": "dft", "energy_above_hull_meV_per_atom": 0, "magnetic_order": "none"}, "notes_on_the_results": {"notes": ["The conductivity isn't settled, since in displacements as large as thermal motion's at 600 K the cubic forces are 32.5% of the harmonic ones, and we trust force constants of the lattice at rest only up to 30%. Its phonons' widths are on average 6.2% of their frequencies. The fitted force constants give no imaginary phonon.", "Much of the heat would pass by tunnelling between modes, which this method overestimates in a crystal of weakly bound layers, chains or molecules. The solution itself came to 0.69 W/(m K), as a mean over directions. That and the figures below may be far off, and count as no values. In our tests, crystals that were too anharmonic mostly came out at 0.4 to 0.9 times their measured conductivities, but CuI at 4 times. The force constants were fitted to the forces in 114 randomly displaced supercells, with Born charges found by perturbation theory with r²SCAN.", "By direction, the solution came to 0.82 W/(m K) in the plane of a and b, and 0.43 along c. The lowest isn't settled, since much of it is tunnelling between modes, which this method overestimates across weakly bound layers or chains.", "The heat capacity is 1.19 MJ/(m³ K). In displacements as large as classical thermal motion's, the cubic forces are 32% of the harmonic ones. The strongest bonds set that figure, which says little of a loosely held atom. Over all the modes, most of which carry little heat, the phonons' widths are on average 6.2% of their frequencies, and would be 3.9% without four-phonon scattering. Four-phonon collisions make 16% of the scattering of those that carry the heat.", "Half of the heat is carried by phonons below 24 cm⁻¹, and nine tenths below 77, in a spectrum that reaches 142. Half is carried by free paths of over 10 nm, in modes that hold 1.5% of the heat capacity. Half is carried by phonons that are faster than 1.2 km/s, and half by those that live longer than 8.8 ps. These medians follow whichever modes still carry the heat, so more scattering can raise them.", "By frequency, in steps of 20 cm⁻¹ from zero, the shares of the heat are 42, 33, 12, 3, 4 and 3%, with 2% above 120. By branch, counted from the lowest at each wavevector, the first 6 carry 28, 21, 23, 5, 5 and 3%, and the other 15 together 15%.", "These are the 8 modes with the largest shares of the heat on this mesh of 1,521 wavevectors, each with its number of equivalent wavevectors, its frequency, speed and lifetime, and their joint share: branch 3 at q = (0, 1/13, 1/3), ×6, 18 cm⁻¹, 2.5 km/s, 29 ps, 4.5%; branch 3 at q = (0, 0, 1/3), ×2, 6 cm⁻¹, 2.3 km/s, 240 ps, 3.9%; branch 3 at q = (1/13, 0, 0), ×6, 19 cm⁻¹, 2.7 km/s, 15 ps, 3.0%; branch 2 at q = (1/13, 0, 1/3), ×6, 9 cm⁻¹, 1.5 km/s, 46 ps, 2.5%; branch 1 at q = (1/13, 0, 0), ×6, 11 cm⁻¹, 1.9 km/s, 22 ps, 2.3%; branch 1 at q = (1/13, 0, 1/3), ×6, 9 cm⁻¹, 1.5 km/s, 39 ps, 2.2%; branch 2 at q = (1/13, 0, 0), ×6, 11 cm⁻¹, 1.8 km/s, 19 ps, 1.8%; branch 1 at q = (1/13, 1/13, 1/3), ×12, 14 cm⁻¹, 1.3 km/s, 26 ps, 1.6%. The modes nearest Γ also stand for the longer waves that the mesh misses, so their shares, and those of the lowest frequencies, depend on the mesh. The four-phonon rates are sampled at random, so the lifetime and share of a mode that is scattered mostly that way can be far off.", "It would be 18% higher without four-phonon scattering, the same with one isotope of each element, and 1% lower by relaxation times, which treat every collision as resisting the flow. Tunnelling between modes gives 25% of it, or 0.17 W/(m K), which is left out of the shares of the heat above. Our own correction for the longest sound waves, which phono3py's mesh samples poorly, gives 5% of the conductivity. In grains of 100 nm, whose walls scatter every phonon, it is 0.59 W/(m K), or 86% as much. That includes 0.17 W/(m K) of tunnelling, which was calculated again with the walls' scattering added to the modes' widths. Of the heat in those grains, tunnelling aside, half is carried below 29 cm⁻¹ and nine tenths below 85, and the lowest three branches carry 66%. Tunnelling isn't calculated again for the mean values without four-phonon scattering and with one isotope of each element, but is held at 0.17 W/(m K).", "By the fitted force constants, the lowest optical mode at Γ is 29 cm⁻¹, moving the atoms mostly perpendicular to c, with 70% of its kinetic energy on Bi and 30% on Te (24% on Te1); and the lowest mode of the waves that double the cell, at q = (0, 0, 3/2), is 14 cm⁻¹, moving the atoms mostly perpendicular to c, with 41% of its kinetic energy on Bi, 35% on Te (19% on Te2 and 17% on Te1) and 23% on Pb. Under 40 cm⁻¹ the fit can be off by tens of cm⁻¹, and can hide a weak instability. A mode can be low because its atoms are heavy, so these shares needn't show which atom is held most loosely.", "At 600 K its phonons are strongly damped. Heat then also shifts their frequencies, which is left out, and can change the value by a third or more.", "Its harmonic spectrum, by frozen waves, isn't settled, since in the runs for the forces the crystal didn't keep the energy or the gap with which it relaxed. So its stability isn't known, and the same may have spoilt the numbers here.", "The remaining notes are on the crystal's structure and ground state.", "Learned potentials relaxed some other structures of this formula and put them higher, and DFT didn't calculate them, so one may still be lower."]}, "run_times": {"this_property": ["Drawing of randomly displaced supercells: 1 s on 4 vCPUs (AMD EPYC).", "r²SCAN+rVV10 single point, 105 runs: from 13 s (35 atoms, 4 k-points) to 94 s (35 atoms, 12 k-points) on 4 vCPUs, summing to 62 min.", "r²SCAN+rVV10 single point, 13 runs: from 6 s (28 atoms, 2×2×2 k-mesh) to 22 s (35 atoms, 8 k-points) on 16 vCPUs, summing to 2.5 min.", "r²SCAN DFPT permittivity and Born charges with their ground state (7 atoms, 169 k-points, 289-point k-mesh for the density and further k-points of its own for the field's response): 3.6 min on 4 vCPUs (Intel Xeon 6975P-C).", "phono3py and FourPhonon, phonon Boltzmann transport with three-phonon scattering and randomly sampled four-phonon processes, after a fit of force constants to given forces (7 atoms, 1,521 three-phonon q-points): 3.9 min on 16 vCPUs (Intel Xeon).", "Together these used 6.1 vCPU-hours."]}}